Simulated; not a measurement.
{"defect": "a regular O atom, as a place where a carrier may trap itself", "place": "1.1 Å into the amorphous HfO₂ from interface 1, amorphous HfO₂ under amorphous SiO₂", "stack": "amorphous HfO₂ on amorphous SiO₂", "series": ["regular sites of one stack as traps, in a stack of amorphous HfO₂ on amorphous SiO₂"], "model": "The clean cell has 225 atoms and is 11.0 × 11.0 Å in the plane. It repeats 12 Å of amorphous HfO₂ and 12 Å of amorphous SiO₂, with no vacuum. The periodic stack has 12 Å of amorphous HfO₂ and 12 Å of amorphous SiO₂, with two abrupt interfaces and no hydrogen. Both glasses were melted and quenched together, with walls to keep their cations from mixing, on the learned potential NEP89, and then annealed on the learned potential PET-MAD, while a restraint kept the layers from polarising along the normal. This one was chosen from 12 that r²SCAN relaxed, by their energies, gaps, built-in fields and odd coordinations. r²SCAN aged it by keeping whichever of 441 local disturbances lowered it, and relaxed its atoms and its period at a fixed area. It is one model of many possible local structures.", "method": "Plane-wave PAW DFT in our DFT code, with waves that fade out about a cutoff of 510 eV and end at 561, the one k-point (¼, ¼, ¼) and 0.01 eV of Gaussian smearing. The meta-GGA r²SCAN and the screened hybrid HSE06 each relaxed all the atoms, at a fixed lattice. The learned potential PET-MAD, which knows no charge, relaxed 40 starts near this site and proposed 9 forms. Rough neutral single points, and then the relaxed states' orbitals, suggested which charges could be stable with the Fermi level between about -0.8 and 6.7 eV on HSE06's scale below. No charge past ±4 was tried, nor past ±2 in a cell that differs from the clean one only by an O atom or an added H. r²SCAN relaxed the likeliest forms, and some that were built by rule, with the charge +4, +3, +2, +1 or 0. In each charge that it held, it also relaxed any new form among the lowest two that another learned potential found from those forms and 32 or more distortions. That search had two rounds, whose starts and forms are counted together, repeats included. The second had more and other distortions, and handed up to twice as many forms to r²SCAN. HSE06 relaxed the lowest of them and further starts, with the charge +2, +1 or 0. Each charge's lowest state was then solved again, in every functional, with a free spin and a search for lower electronic states. A charge counts only if it stays at the defect. Its periodic images are removed by this study's own solution of Komsa and Pasquarello's model, with a Gaussian charge and a fitted dipole between layers of calculated permittivity, lined up at the far atoms. As a check, HSE06 relaxed each state again in a cell of twice the area, without that search. A layer's band edges are calculated apart, in the same functional on a k-mesh, and lined up by the potential at its inner atoms. They are the bulk material's, and lack a thin layer's confinement, though a monolayer's are those of the lone sheet. A crystal's have r²SCAN's shift from spin–orbit coupling, which nothing else has, and a glass's lie in the tails of its bands. No energy has vibrations or temperature.", "known_errors": "Against 10 measured levels of dangling bonds at Si and SiC under SiO₂, HSE06 was 0.58 eV off on average (28% of the gap). That failed our check, as it did no better between like cases than predicting no change. On Si its +1/0 levels were on average 0.31 eV too low (28%), and its 0/−1 levels 0.13 eV too high (12%). On SiC those of a C adatom over a second-layer C, which may not be the measured centre, were 2.01 eV too high (62%). Against 46 measured levels of main-group defects in bulk crystals, placed in the middle of such stacks' channels, HSE06 gave a value for 43, and was 0.13 eV off on average (7% of the gap). That missed our marks, but beat predicting no change between like cases. Against 24 measured levels of transition metals placed likewise, HSE06 was 0.18 eV off on average (13% of the gap). That passed our check. Against 9 measured levels in insulators, which are less surely assigned, HSE06 gave a value for 7, and was 0.54 eV off on average (8% of the insulator's calculated gap), mostly too low. That missed our marks, but beat predicting no change between like cases. Against 36 measured valence offsets at insulators, HSE06 was 0.73 eV off on average (36% of their size), mostly too low. That missed our marks, but beat predicting no change between like cases. HSE06's isotropic hyperfine couplings were a median of 22% from 9 measured ones. That missed our marks, but beat predicting no change between like cases. This stack's HSE06 barrier for holes from amorphous HfO₂ into amorphous SiO₂, as a mean over its interfaces, is 0.37 eV (36%) under the median of 2 laboratories' measurements. A 4×4 k-mesh moved r²SCAN's formation energies of seven defects by up to 0.03 eV (about 1%) in a stack on Si that is 12 Å wide, and a Si vacancy's by 0.18 eV (about 5%) in one of 11 Å. The search for forms had one round unless the method says two, and it can miss a lower one, above all in a glass. After one round, a harder search put some charge over 0.1 eV lower in r²SCAN in 18 of 70 random defects, by 0.55 eV on average (19% of those formation energies) and up to 1.3. After two, a third round did so in 8 of 50 others, by 0.47 eV on average (23% of those formation energies) and up to 1.0. A state with fewer than two unpaired electrons had our DFT code's light search for lower electronic states, and its standard one lowered none of 180 such states. In 139 defects, VASP's r²SCAN levels on the same structures differed by 0.02 eV on average (0.8% of the first layer's HSE06 gap).", "notes": ["The clean stack has this site as it stands, so the formation energies are only those of charging or reshaping it.", "A level within about 1 eV of an edge of amorphous HfO₂ may be that of a carrier which the glass traps by itself, beside the defect."], "conventions": "Edges, levels and orbitals count from each functional's own valence edge of amorphous HfO₂, where that layer comes nearest to the defect. A formation energy has the Fermi level there. Atoms keep their numbers in the clean stack. The near atoms' places count from the defect's centre, with z across the layers. Each is at its periodic image nearest that, so a bond may cross the cell's edge. An IAO charge is an atom's charge in our DFT code's intrinsic atomic orbitals. A distortion includes any shift of whole layers against each other, which so small a cell can exaggerate.", "the_site_in_the_clean_stack_in_HSE06": {"atoms": [{"atom": "O210", "bonds_angstrom": ["Hf 1.921", "Hf 1.935"], "bond_angles_degrees": [151.7], "iao_charge": -0.72}]}, "band_edges_eV": {"HSE06": {"amorphous HfO₂": {"valence": 0.0, "conduction": 5.55}, "amorphous SiO₂": {"valence": -0.82, "conduction": 6.66}}, "HISS": {"amorphous HfO₂": {"valence": 0.0, "conduction": 6.36}, "amorphous SiO₂": {"valence": -0.92, "conduction": 7.62}}, "TASK": {"amorphous HfO₂": {"valence": 0.0, "conduction": 5.32}, "amorphous SiO₂": {"valence": -0.83, "conduction": 7.66}}, "r²SCAN": {"amorphous HfO₂": {"valence": 0.0, "conduction": 4.44}, "amorphous SiO₂": {"valence": -0.73, "conduction": 5.63}}}, "lowest held charges as the Fermi level rises through the gap of amorphous HfO₂": {"HSE06": ["+2", "0"], "HISS": ["+2", "0"], "TASK": ["0"], "r²SCAN": ["0"]}, "charge_transition_levels": [{"charges": "+2/+1", "eV": {"HSE06": 0.57, "HISS": 0.96, "TASK": -0.44}, "against amorphous HfO₂": {"in the gap": ["HSE06", "HISS"], "under the valence edge": ["TASK"]}, "in_HSE06": {"both_charges_can_be_the_lowest": false, "mass_weighted_distortion_angstrom_root_u": 7.9, "note": "The two charges differ in their bonds, so the distortion and any relaxation energy include that rebonding, which may have a barrier.", "from the edges of amorphous HfO₂, eV": {"over_valence": 0.57, "under_conduction": 4.98}, "from the edges of amorphous SiO₂, eV": {"over_valence": 1.39, "under_conduction": 6.08}, "at the fixed atoms of charge +2": {"vertical_level_eV": 4.95, "relaxation_energy_eV": 4.38}, "eV in a cell of twice the area": 0.5}}, {"charges": "+2/0", "eV": {"HSE06": 0.35, "HISS": 0.78, "TASK": -0.52}, "against amorphous HfO₂": {"in the gap": ["HSE06", "HISS"], "under the valence edge": ["TASK"]}, "in_HSE06": {"both_charges_can_be_the_lowest": true, "mass_weighted_distortion_angstrom_root_u": 10.7, "note": "The two charges differ in their bonds, so the distortion and any relaxation energy include that rebonding, which may have a barrier.", "from the edges of amorphous HfO₂, eV": {"over_valence": 0.35, "under_conduction": 5.2}, "from the edges of amorphous SiO₂, eV": {"over_valence": 1.17, "under_conduction": 6.3}, "eV in a cell of twice the area": 0.3}}, {"charges": "+1/0", "eV": {"HSE06": 0.13, "HISS": 0.6, "TASK": -0.61}, "against amorphous HfO₂": {"in the gap": ["HSE06", "HISS"], "under the valence edge": ["TASK"]}, "in_HSE06": {"both_charges_can_be_the_lowest": false, "mass_weighted_distortion_angstrom_root_u": 4.8, "from the edges of amorphous HfO₂, eV": {"over_valence": 0.13, "under_conduction": 5.43}, "from the edges of amorphous SiO₂, eV": {"over_valence": 0.94, "under_conduction": 6.53}, "at the fixed atoms of charge +1": {"vertical_level_eV": 1.85, "relaxation_energy_eV": 1.73}, "eV in a cell of twice the area": 0.11}}], "U = E(q+1) + E(q−1) − 2E(q), in eV, by q": {"+1": {"HSE06": -0.45, "HISS": -0.36, "TASK": -0.17}}, "charge_states": [{"charge": "+2", "formation_energy_eV": {"HSE06": -0.7, "HISS": -1.56}, "in_HSE06": {"net_spin_moment_mu_B": 0, "atoms": [{"atom": "O210", "bonds_angstrom": {"O79": 1.46, "Hf1": 2.074, "Hf36": 2.275}, "bond_angles_degrees": [73.4, 124.7, 125.3], "iao_charge": -0.41, "iao_charge_in_the_clean_stack": -0.72}, {"atom": "Hf28", "bonds_angstrom": {"O75": 2.004, "O115": 2.024, "O183": 2.052, "O216": 2.054, "O92": 2.114, "O212": 2.363}, "iao_charge": 1.59, "iao_charge_in_the_clean_stack": 1.59}, {"atom": "O89", "bonds_angstrom": {"Hf26": 1.981, "Hf2": 2.24, "Hf31": 2.274}, "bond_angles_degrees": [88.1, 109.4, 144.2], "iao_charge": -0.78, "iao_charge_in_the_clean_stack": -0.8}], "new_bonds_angstrom": {"Hf23–O58": 2.75, "O79–O210": 1.46}, "broken_bonds_angstrom": {"Hf28–O89": 2.86}, "largest_move_of_a_host_atom_angstrom": {"within 5 Å": 0.86, "beyond": 0.2}, "localised_orbitals": [{"eV": 4.52, "spin": "both", "filling": 0.0, "share_on_the_near_atoms": 0.85, "largest_shares": {"O210": 0.28, "O79": 0.26, "Hf3": 0.08, "Hf36": 0.06}}], "included_correction_for_periodic_images_eV": 0.13, "near_atoms_angstrom": {"O210": [0.65, -0.14, -0.56], "Hf36": [0.59, 1.77, 0.69], "Hf1": [-1.01, -1.11, -1.34], "O79": [0.83, -0.18, -2.01], "O44": [0.45, 0.69, 2.33], "O215": [-2.38, 0.3, -1.4], "O177": [-0.92, 2.68, -0.3], "O162": [2.61, 1.0, 1.18], "O47": [-1.81, -2.7, -0.44], "O114": [1.64, 2.72, -0.88], "Si154": [2.02, 0.41, 2.61], "O43": [0.6, -2.93, -1.63], "O161": [-3.28, -0.99, 1.0], "Hf10": [-2.88, 2.11, -0.52], "O179": [-2.99, 1.58, 1.32], "O206": [2.27, -1.14, 2.74], "Hf3": [2.13, 1.55, -2.71], "Hf2": [1.29, 1.06, -6.11], "O89": [0.38, 0.58, -8.1], "Hf26": [-1.56, 0.97, -8.05], "O92": [0.4, -2.79, -8.18], "O183": [-1.77, -0.77, -9.16], "Hf31": [2.36, 1.17, -9.06], "Hf28": [-0.04, -1.62, -9.88], "O115": [1.74, -0.66, -9.85], "O212": [-1.8, -3.2, -9.73], "O216": [0.96, -3.24, -10.64], "O75": [-0.4, -0.91, -11.73]}}, "change of HSE06's formation energy in a cell of twice the area, eV": 0.09}, {"charge": "+1", "formation_energy_eV": {"HSE06": -0.13, "HISS": -0.6}, "in_HSE06": {"net_spin_moment_mu_B": 1, "atoms": [{"atom": "O210", "bonds_angstrom": {"Hf1": 2.078, "Hf36": 2.109}, "bond_angles_degrees": [141.1], "iao_charge": -0.46, "iao_charge_in_the_clean_stack": -0.72}], "largest_move_of_a_host_atom_angstrom": {"within 5 Å": 0.33, "beyond": 0.14}, "hirshfeld_spins": {"O210": 0.76}, "hyperfine_couplings_MHz": [{"atom": "O210", "isotope": "O-17", "isotropic": -41.4, "principal_values": [-287.1, 80.7, 82.3]}, {"atom": "O79", "isotope": "O-17", "isotropic": -42.6, "principal_values": [-81.9, -23.0, -22.9]}, {"atom": "O44", "isotope": "O-17", "isotropic": -11.8, "principal_values": [-41.8, 2.9, 3.4]}, {"atom": "Hf1", "isotope": "Hf-177", "isotropic": -22.5, "principal_values": [-23.7, -21.9, -21.7]}], "localised_orbitals": [{"eV": 1.37, "spin": "down", "filling": 0.0, "share_on_the_near_atoms": 0.96, "largest_shares": {"O210": 0.69, "O79": 0.1}}], "included_correction_for_periodic_images_eV": 0.05, "near_atoms_angstrom": {"O210": [0.31, -0.09, -0.05], "Hf1": [-0.8, -1.14, -1.45], "Hf36": [0.52, 1.84, 0.77], "O79": [1.0, -0.39, -2.36], "O44": [0.45, 0.83, 2.49], "O215": [-2.34, 0.22, -1.45], "O177": [-0.95, 2.75, -0.27], "O162": [2.58, 1.04, 1.2], "O47": [-1.76, -2.65, -0.47], "O114": [1.6, 2.68, -0.85], "Si154": [2.02, 0.47, 2.65], "O43": [0.6, -2.96, -1.58], "Hf10": [-2.85, 2.03, -0.56], "O179": [-2.95, 1.52, 1.29], "Hf3": [2.04, 1.38, -2.67], "O161": [-3.42, -1.02, 1.02], "O206": [2.24, -1.08, 2.76]}}, "change of HSE06's formation energy in a cell of twice the area, eV": 0.02}, {"charge": "0", "formation_energy_eV": {"HSE06": 0.0, "HISS": 0.0, "r²SCAN": 0.0}, "in_HSE06": {"net_spin_moment_mu_B": 0, "atoms": [{"atom": "O210", "bonds_angstrom": {"Hf36": 1.921, "Hf1": 1.935}, "bond_angles_degrees": [151.7], "iao_charge": -0.72, "iao_charge_in_the_clean_stack": -0.72}], "largest_move_of_a_host_atom_angstrom": {"within 5 Å": 0.0, "beyond": 0.0}, "included_correction_for_periodic_images_eV": 0.0, "near_atoms_angstrom": {"O210": [0.0, 0.0, 0.0], "Hf36": [0.45, 1.71, 0.75], "Hf1": [-0.73, -1.1, -1.41], "O79": [1.06, -0.45, -2.45], "O215": [-2.39, 0.21, -1.51], "O44": [0.5, 1.02, 2.63], "O177": [-0.98, 2.78, -0.26], "O162": [2.55, 0.97, 1.2], "O114": [1.57, 2.63, -0.87], "O47": [-1.76, -2.64, -0.5], "Si154": [2.02, 0.52, 2.7], "O43": [0.6, -2.97, -1.57], "Hf10": [-2.85, 1.99, -0.57], "O179": [-2.97, 1.51, 1.29], "Hf3": [2.01, 1.34, -2.65], "O206": [2.11, -1.05, 2.85], "O161": [-3.48, -1.03, 1.02]}}, "change of HSE06's formation energy in a cell of twice the area, eV": 0.0}], "charges_tried_and_not_held": {"r²SCAN": {"+4": "a hole lay in the stack's own filled states, wholly or in part", "+3": "a hole lay in the stack's own filled states, wholly or in part", "+2": "the charge or a change of bonds went elsewhere in the stack", "+1": "a hole lay in the stack's own filled states, wholly or in part"}}, "agreement_of_the_functionals": {"formation_energies_of_one_sign": "2 of 2"}, "run_times": ["r²SCAN relaxation in our DFT code (225 atoms): 109 s on 16 vCPUs (AMD EPYC).", "search of the defect's forms with the learned potential PET-MAD, 2 runs (225 atoms): 176 to 188 s each on 16 vCPUs (AMD EPYC, Intel Xeon).", "r²SCAN single point with a search for lower states in our DFT code (225 atoms): 203 s on 16 vCPUs (AMD EPYC).", "r²SCAN rough single points on the proposed forms in our DFT code, 3 runs (225 atoms): 46 to 189 s each on 16 vCPUs (AMD EPYC 9755, Intel Xeon 6975P-C).", "r²SCAN relaxation in our DFT code, 12 runs (225 atoms): 12 to 46 s each on one H100.", "relaxations with a learned potential, and not DFT, 2 runs (225 atoms): 7 to 12 s each on one shared H100.", "r²SCAN single point with a search for lower states in our DFT code (225 atoms): 14 s on one H100.", "HSE06 relaxation in our DFT code (225 atoms): 633 s on 16 vCPUs (AMD EPYC).", "HSE06 single point with a search for lower states in our DFT code (225 atoms): 48 s on one H200.", "HSE06 relaxation in our DFT code, 7 runs (225 to 450 atoms): 16 to 151 s each on one H100.", "HSE06 single point with a search for lower states in our DFT code, 5 runs (225 atoms): 46 to 61 s each on one H100.", "HISS single point with a search for lower states in our DFT code, 3 runs (225 atoms): 64 to 82 s each on one H100.", "HISS single point with a search for lower states in our DFT code (225 atoms): 75 s on one H200.", "TASK single point with a search for lower states in our DFT code, 3 runs (225 atoms): 15 to 16 s each on one H100.", "TASK single point with a search for lower states in our DFT code (225 atoms): 191 s on 16 vCPUs (AMD EPYC)."]}